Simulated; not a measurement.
{"formula": "BaCdS2", "space_group": "Pnma", "property": "lattice thermal conductivity", "of": {"temperature_K": 300}, "method": {"name": "the phonons' Boltzmann equation with three-phonon, four-phonon and isotope scattering, and wave-like tunnelling between branches, on forces from r²SCAN+rVV10", "program": "The DFT code, phono3py 4.13 and FourPhonon 1.3, with our own scripts for the force constants", "known_error": "In our tests near 300 K, some in PBEsol, crystals that were too anharmonic for this method or had imaginary modes came out at 0.3 to 4 times the measured value."}, "notes": ["Wavevectors q are in the reciprocal axes of the conventional cell.", "The remaining notes are on the crystal's structure and ground state.", "The gap in r²SCAN+rVV10 is typically 20 to 30% too narrow, by our tests."], "caution": "Some of these results are doubtful; see the notes after them.", "values": {"conductivity_W_per_m_K": null}, "structure": {"cell": {"a": 7.245, "b": 4.188, "c": 13.873}, "sites": [["Ba", "4c", 0.1296, 0.25, 0.142], ["Cd", "4c", 0.3866, 0.25, 0.8915], ["S", "4c", 0.1113, 0.25, 0.7452], ["S", "4c", 0.233, 0.25, 0.4762]], "relaxed_in": "r²SCAN+rVV10", "starting_structure": "a calculated one from the Materials Project"}, "ground_state": {"method": "r²SCAN+rVV10", "program": "dft", "energy_above_hull_meV_per_atom": 12, "magnetic_order": "none"}, "notes_on_the_results": {"notes": ["The conductivity isn't settled, since at 300 K the calculated widths of its phonons are on average 15.2% of their frequencies, counting none as over 100%, and we trust this perturbation theory only up to 8%. Without four-phonon scattering, whose calculated rates are unsure once they are so high, the mean width would be 6.2%. The fitted force constants give no imaginary phonon.", "The solution itself came to 0.59 W/(m K), as a mean over directions. That and the figures below may be far off, and count as no values. In our tests, crystals that were too anharmonic mostly came out at 0.4 to 0.9 times their measured conductivities, but CuI at 4 times. The force constants were fitted to the forces in 86 randomly displaced supercells, with Born charges found by perturbation theory with r²SCAN.", "By direction, the solution came to 0.55 W/(m K) along a, 0.72 along b and 0.51 along c.", "The heat capacity is 1.49 MJ/(m³ K). In displacements as large as classical thermal motion's, the cubic forces are 22% of the harmonic ones. The strongest bonds set that figure, which says little of a loosely held atom. Over all the modes, most of which carry little heat, the phonons' widths are on average 15.2% of their frequencies, and would be 6.2% without four-phonon scattering. Four-phonon collisions make 26% of the scattering of those that carry the heat.", "Half of the heat is carried by phonons below 73 cm⁻¹, and nine tenths below 202, in a spectrum that reaches 319. Half is carried by free paths of over 2.2 nm, in modes that hold 3.6% of the heat capacity. Half is carried by phonons that are faster than 1.5 km/s, and half by those that live longer than 1.8 ps. These medians follow whichever modes still carry the heat, so more scattering can raise them.", "By frequency, in steps of 50 cm⁻¹ from zero, the shares of the heat are 36, 35, 11, 7, 4 and 6%, with 1% above 300. By branch, counted from the lowest at each wavevector, the first 6 carry 8, 19, 3, 1, 4 and 3%, and the other 42 together 62%.", "These are the 8 modes with the largest shares of the heat on this mesh of 455 wavevectors, each with its number of equivalent wavevectors, its frequency, speed and lifetime, and their joint share: branch 2 at q = (0, 0, 1/5), ×2, 12 cm⁻¹, 2.4 km/s, 65 ps, 5.8%; branch 2 at q = (1/7, 0, 0), ×2, 15 cm⁻¹, 2.3 km/s, 37 ps, 4.6%; branch 2 at q = (1/7, 0, 1/5), ×4, 19 cm⁻¹, 2.3 km/s, 16 ps, 3.1%; branch 1 at q = (0, 1/13, 0), ×2, 14 cm⁻¹, 2.2 km/s, 24 ps, 2.5%; branch 1 at q = (1/7, 0, 1/5), ×4, 17 cm⁻¹, 2.0 km/s, 12 ps, 1.7%; branch 3 at q = (1/7, 0, 2/5), ×4, 27 cm⁻¹, 2.2 km/s, 12 ps, 1.5%; branch 2 at q = (0, 1/13, 1/5), ×4, 16 cm⁻¹, 1.9 km/s, 12 ps, 1.5%; branch 2 at q = (2/7, 0, 1/5), ×4, 32 cm⁻¹, 2.1 km/s, 8.2 ps, 1.0%. The modes nearest Γ also stand for the longer waves that the mesh misses, so their shares, and those of the lowest frequencies, depend on the mesh. The four-phonon rates are sampled at random, so the lifetime and share of a mode that is scattered mostly that way can be far off.", "It would be 41% higher without four-phonon scattering, 1% higher with one isotope of each element, and the same by relaxation times, which treat every collision as resisting the flow. Tunnelling between modes gives 33% of it, or 0.20 W/(m K), which is left out of the shares of the heat above. Our own correction for the longest sound waves, which phono3py's mesh samples poorly, gives 6% of the conductivity. In grains of 100 nm, whose walls scatter every phonon, it is 0.55 W/(m K), or 93% as much. That includes 0.20 W/(m K) of tunnelling, which was calculated again with the walls' scattering added to the modes' widths. Of the heat in those grains, tunnelling aside, half is carried below 76 cm⁻¹ and nine tenths below 215, and the lowest three branches carry 22%. With tunnelling, the conductivity within such a grain is 0.50 W/(m K) along a, 0.69 along b and 0.45 along c. Tunnelling isn't calculated again for the mean values without four-phonon scattering and with one isotope of each element, but is held at 0.20 W/(m K).", "By the fitted force constants, the lowest optical mode at Γ is 23 cm⁻¹, moving the atoms mostly along a, with 72% of its kinetic energy on Cd and 21% on Ba; and the lowest mode of the waves that double the cell, at q = (0, 0, 1/2), is 17 cm⁻¹, moving the atoms mostly along a, with 55% of its kinetic energy on Cd, 32% on Ba and 13% on S. Under 40 cm⁻¹ the fit can be off by tens of cm⁻¹, and can hide a weak instability. A mode can be low because its atoms are heavy, so these shares needn't show which atom is held most loosely.", "At 300 K its phonons are strongly damped. Heat then also shifts their frequencies, which is left out, and can change the value by a third or more.", "A separate calculation of its harmonic spectrum, by frozen waves, found no imaginary mode at its own wavevectors.", "The remaining notes are on the crystal's structure and ground state.", "The crystal's relaxation moved far from the starting structure.", "Learned potentials relaxed some other structures of this formula and put them higher, and DFT didn't calculate them, so one may still be lower."]}, "run_times": {"this_property": ["Drawing of randomly displaced supercells: 2 s on 4 vCPUs (Intel Xeon).", "r²SCAN+rVV10 single point, 90 runs: from 7 s (48 atoms, 4 k-points) to 58 s (80 atoms, 16 k-points) on 16 vCPUs, summing to 28 min.", "r²SCAN DFPT permittivity and Born charges with their ground state (16 atoms, 32 k-points, further k-points of its own for the field's response): 44 s on 16 vCPUs (AMD EPYC).", "phono3py and FourPhonon, phonon Boltzmann transport with three-phonon scattering and randomly sampled four-phonon processes, after a fit of force constants to given forces (16 atoms, 455 three-phonon q-points): 3.2 min on 16 vCPUs (AMD EPYC).", "Together these used 8.4 vCPU-hours."]}}